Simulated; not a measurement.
{"formula": "Ag2MnSnS4", "space_group": "I-42m", "property": "band gap", "method": {"name": "HSE06, without phonons or spin–orbit coupling, but for the values that name the coupling", "program": "dft", "known_error": "In our tests on eight chalcogenides of divalent manganese, HSE06 missed the measured gap by 0.3 eV on average, and was about 1 eV too narrow in the one oxide."}, "notes": ["Whether the gap is direct is judged in the zone of the magnetic cell, which is twice as large as the crystal's primitive cell and folds its bands.", "That is with the moments along c, and is only an estimate, since a magnet's band edges may be other states in the two methods.", "The remaining notes are on the crystal's structure and ground state.", "r²SCAN can choose the wrong magnetic order, or give one to a crystal that really has none."], "caution": "The crystal's structure or ground state is in some doubt; see the notes after the results.", "structure": {"cell": {"a": 5.613, "c": 11.971}, "sites": [["Ag", "4d", 0, 0.5, 0.25], ["Mn", "2a", 0, 0, 0], ["Sn", "2b", 0, 0, 0.5], ["S", "8i", 0.2502, 0.2502, 0.1165]], "relaxed_in": "r²SCAN", "starting_structure": "a calculated one from the Alexandria database"}, "values": {"band_gap_eV": 1.53, "gap_type": "direct", "least_direct_gap_eV": 1.53, "band_gap_with_spin_orbit_eV": 1.52}, "measured": ["Measured on Ag2MnSnS4 (monoclinic): band gap 2.0 eV."], "ground_state": {"method": "r²SCAN", "program": "dft", "energy_above_hull_meV_per_atom": 13, "band_gap_eV": 0.83, "band_gap_with_spin_orbit_eV": 0.82, "magnetic_order": "antiferromagnetic"}, "notes_on_the_results": {"notes": ["The gap with spin–orbit coupling is HSE06's, less the 0.01 eV that the coupling takes from the gap in r²SCAN on this structure.", "The remaining notes are on the crystal's structure and ground state.", "The crystal lies 13 meV per atom above another structure of this formula, one built by analogy with a form of Ag₂ZnSnS₄, in space group I-4."]}, "run_times": {"this_property": ["HSE06 single point with band energies (16 atoms, 25 k-points, bands at 5 k-points, spin-polarised): 63 s on 16 vCPUs (AMD EPYC)."]}}